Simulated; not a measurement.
{"formula": "CuWO4", "space_group": "P-1", "property": "the elastic constants, and the bulk, shear and Young's moduli", "method": {"name": "small strains, starting from the crystal as relaxed in LDA", "program": "our DFT code", "run_in": "LDA", "as_run": ["Our DFT code strained the relaxed crystal, in LDA."], "by_quantity": ["bulk modulus: LDA, Hill's mean"], "in_general": "The cell is strained slightly along each independent direction, its atoms are relaxed, and the elastic constants are read from the stresses, in the ground state's own method and magnetic order. The moduli are Hill's means for a dense polycrystal at 0 K. They say how a perfect crystal gives at first, and nothing of when it yields or breaks. Our DFT code, VASP or ABINIT gives the forces and stresses, and our own scripts fit the constants to them. Outside our DFT code they also relax the atoms, and they correct VASP's stress for its cutoff."}, "notes": ["Our DFT code strained the relaxed crystal, in LDA."], "caution": "Some of these results are doubtful; see the notes after them.", "structure": {"cell": {"a": 4.583, "b": 4.828, "c": 5.768, "alpha": 87.55, "beta": 83.59, "gamma": 87.69}, "sites": [["Cu", "2i", 0.0021, 0.2495, 0.3417], ["W", "2i", 0.4856, 0.2529, 0.8268], ["O", "2i", 0.2302, 0.9078, 0.3822], ["O", "2i", 0.2456, 0.4298, 0.6439], ["O", "2i", 0.2781, 0.9418, 0.9089], ["O", "2i", 0.282, 0.4263, 0.1192]], "relaxed_in": "LDA", "starting_structure": "a measured one from the Crystallography Open Database"}, "values": {"bulk_modulus_in_GPa": 133, "shear_modulus_in_GPa": 60, "Young's_modulus_in_GPa": 156}, "notes_on_the_results": {"notes": ["Elastic constants in GPa (atoms relaxed under strains of about 1%, x along a and y in the plane of a and b): C₁₁ = 204, C₁₂ = 129, C₁₃ = 119, C₂₂ = 326, C₂₃ = 126, C₃₃ = 211, C₄₄ = 76.2, C₅₅ = 57.7, C₆₆ = 82.1, C₁₄ = −8.4, C₁₅ = −49.4, C₁₆ = −39.0, C₂₄ = −23.9, C₂₅ = −21.3, C₂₆ = −62.3, C₃₄ = −27.7, C₃₅ = −52.4, C₃₆ = −16.4, C₄₅ = 5.9, C₄₆ = 0.5, C₅₆ = −6.1.", "A polycrystal, by Hill's mean: bulk modulus 133 GPa, shear modulus 59.9 GPa, Young's modulus 156 GPa, Poisson's ratio 0.30. The crystal is so anisotropic that the mean is only a rough guide, since Reuss's and Voigt's bounds put the bulk modulus between 100 and 166 GPa."]}, "run_times": {"this_calculation": ["Our DFT code, LDA relaxation in a fixed cell for the elastic constants, 13 runs (12 atoms, 1,560 k-points, spin-polarised): from 3.8 min (2 steps) to 18 min (8 steps) on 16 vCPUs, summing to 2.4 h."]}}